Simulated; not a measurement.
{"formula": "LuNiBi", "space_group": "F-43m", "property": "Seebeck coefficient against doping and temperature", "of": {"carriers": "holes"}, "method": {"name": "Boltzmann equation at a constant relaxation time, on HSE06's bands with spin–orbit coupling, as our own script fitted them to its levels and r²SCAN's", "program": "The DFT code and BoltzTraP2 26.3.1", "known_error": "In our tests on five undoped semimetals at 300 K, it had the wrong sign in two, and missed the measured coefficients by 8 to 79 μV/K, while it gave another, Fe₂VAl, a false gap of about 1 eV. In later tests with the DFT code on ScAs and WSi₂, whose bands overlap by over 1 eV, it had the right signs, and missed their small coefficients by up to 7 μV/K. In our tests on 16 doped crystals with gaps under 1 eV in r²SCAN, it missed 66 measured coefficients by 20 μV/K in the median, and nine in ten by under 70."}, "notes": ["BoltzTraP2 interpolated the bands from 213 k-points that symmetry leaves distinct, and misses further points near the edges by about 2 meV.", "Each mass is that of one parabolic band with as many holes and the same conductivity or Seebeck coefficient. Those are of the holes alone, and count the undoped crystal's own among them.", "While one sign of carrier conducts, the coefficient depends on how the relaxation time changes with energy, and not on its length. The second set of values has scattering in proportion to the density of states, which in doped crystals missed measurements by more, nearly always falling short, and sometimes had the wrong sign.", "Doping only moves the Fermi level in the static crystal's bands, which is crude at 10²¹ per cm³. Phonon drag and polarons are left out, and whether the crystal can be so doped or so heated isn't calculated.", "The remaining notes are on the crystal's structure and ground state.", "Without spin–orbit coupling, the gap in r²SCAN of a compound of Pb, Bi or Po can be far wider than the real one, as it is in PbTe and Bi₂Te₃."], "caution": "Some of these results are doubtful; see the notes after them.", "structure": {"cell": {"a": 6.352}, "sites": [["Lu", "4a", 0, 0, 0], ["Ni", "4c", 0.25, 0.25, 0.25], ["Bi", "4b", 0.5, 0.5, 0.5]], "relaxed_in": "r²SCAN", "starting_structure": "a calculated one from the Materials Project"}, "values": {"net_doping_per_cm3": [1e+18, 1e+19, 1e+20, 1e+21], "seebeck_coefficient_microvolt_per_K": {"300 K": [23, 144, 65, null], "600 K": [-15, 22, 108, null], "900 K": [-25, -9, 91, null]}, "seebeck_coefficient_with_scattering_by_density_of_states_microvolt_per_K": {"300 K": [172, 142, 38, null], "600 K": [118, 119, 73, null], "900 K": [94, 95, 86, null]}, "conductivity_over_relaxation_time_1e18_per_ohm_m_s": {"300 K": [0.68, 1.1, 8.8, null], "600 K": [3.5, 3.6, 8.8, null], "900 K": [7.8, 7.8, 10, null]}, "undoped_seebeck_coefficient_microvolt_per_K": {"300 K": -3, "600 K": -19, "900 K": -26}, "undoped_seebeck_coefficient_with_scattering_by_density_of_states_microvolt_per_K": {"300 K": 173, "600 K": 118, "900 K": 94}, "undoped_conductivity_over_relaxation_time_1e18_per_ohm_m_s": {"300 K": 0.66, "600 K": 3.5, "900 K": 7.8}, "undoped_carriers_of_each_sign_per_cm3": {"300 K": 4.4e+18, "600 K": 2.4e+19, "900 K": 5.5e+19}, "fermi_level_below_the_valence_band_top_eV": {"300 K": [-0.01, 0.02, 0.16, null], "600 K": [0.02, 0.03, 0.15, null], "900 K": [0.05, 0.06, 0.14, null]}, "conductivity_mass_in_electron_masses": {"300 K": [0.31, 0.31, 0.32, null], "600 K": [0.32, 0.32, 0.33, null], "900 K": [0.34, 0.34, 0.35, null]}, "seebeck_mass_in_electron_masses": {"300 K": [0.46, 0.46, 0.48, null], "600 K": [0.47, 0.47, 0.48, null], "900 K": [0.49, 0.49, 0.49, null]}, "highest_power_factor_over_relaxation_time_1e10_W_per_m_K2_s": {"300 K": 4.2, "600 K": 11, "900 K": 18}, "doping_at_that_power_factor_per_cm3": {"300 K": 4e+19, "600 K": 1e+20, "900 K": 3e+20}, "seebeck_coefficient_at_that_power_factor_microvolt_per_K": {"300 K": 104, "600 K": 94, "900 K": 86}, "with_a_coefficient_of_at_least_100_microvolt_per_K": {"highest_power_factor_over_relaxation_time_1e10_W_per_m_K2_s": {"600 K": 11, "900 K": 17}, "doping_at_that_power_factor_per_cm3": {"600 K": 1e+20, "900 K": 2e+20}, "seebeck_coefficient_at_that_power_factor_microvolt_per_K": {"600 K": 101, "900 K": 101}}, "gap_of_these_bands_eV": 0.09}, "ground_state": {"method": "r²SCAN", "program": "dft", "energy_above_hull_meV_per_atom": 0, "magnetic_order": "none"}, "notes_on_the_results": {"notes": ["The bands are r²SCAN's, corrected by a fit to HSE06's own levels at 49 k-points. Near the edges the fit misses a point that is left out of it by about 5 meV, on average.", "The bands have a gap of 0.09 eV, against a gap of 0.15 eV in r²SCAN with spin–orbit coupling. A narrow gap or an overlap can change much with the method, and these results with it.", "Within 0.3 eV of their top, the valence bands have maxima at Γ (one valley, shared by 2 bands).", "The undoped crystal's own electrons and holes change the coefficient by 10 μV/K or more up to 10¹⁹ per cm³ at 300 K, up to 10²⁰ at 600 K and up to 10²⁰ at 900 K, and the second set's often at heavier doping and lower temperature too. Those values, of which some even have their sign reversed, hang on the gap, and on giving electrons and holes the same relaxation time.", "The undoped values hang on the gap, and the coefficient above all on the assumption that electrons and holes have the same relaxation time. At 300, 600 and 900 K the two sets disagree even in its sign, so the bands alone don't settle it.", "A null Seebeck coefficient at one doping is where the Fermi level would lie over 0.5 eV beyond the gap, which wasn't calculated.", "The highest power factor is sought among the dopings of 10¹⁷ to 10²¹ per cm³ that give the coefficient the carriers' own sign, and leave the Fermi level within 0.5 eV of the gap. At 600 and 900 K its coefficient is under 100 μV/K in size, so the carriers' own conduction of heat would leave a poor thermoelectric."]}, "run_times": {"this_property": ["r²SCAN+SOC single point with band energies, 6 runs (3 atoms, 7×7×7 k-mesh): from 12 s (bands at 10 k-points) to 37 s (bands at 98 k-points) on 4 vCPUs (Intel Xeon), summing to 2.4 min.", "Gaussian-process model of a hybrid's correction to the bands, 3 runs: 1 to 2 s each on 4 vCPUs (AMD EPYC), summing to 5 s.", "HSE06+SOC single point with band energies, 2 runs (3 atoms, 5×5×5 k-mesh, light settings): 67 s (bands at 17 k-points) and 71 s (bands at 22 k-points) on 16 vCPUs (Intel Xeon).", "BoltzTraP2, band interpolation and Boltzmann transport (3 atoms, 10 bands, 213 irreducible k-points): 28 s on 4 vCPUs (AMD EPYC).", "BoltzTraP2, band interpolation and search for valleys (3 atoms, 10 bands, 213 irreducible k-points): 28 s on 4 vCPUs (AMD EPYC).", "Together these used 51 vCPU-minutes."]}}